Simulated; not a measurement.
{"material": "amorphous Be₀.₈Ti₀.₂O₁.₂ on monolayer MoS₂", "family": "amorphous insulators on monolayer channels", "design": {"channel": "MoS2", "host": "Be", "guest": "Ti", "share": 0.2, "nitrogen": 0}, "what": "one periodic stack of amorphous Be₀.₈Ti₀.₂O₁.₂ and monolayer MoS₂, with two interfaces", "formula": "Be56Mo12Ti14H8O88S24", "method": "A stack is periodic, with one perfect trigonal prismatic sheet of 12 formula units between the two faces of a film of the insulator. The film was melted and quenched alone by the learned potential PET-MAD, with every mass set to 25 u, and four hydrogens on each face, which extra anions balance (two H₂O in an oxide). Restraints kept it within 21 Å, the anions apart, and each hydrogen on an anion near its face. That potential, with D3's dispersion, laid the sheet on the film and set the stack's height. Then r²SCAN+rVV10 relaxed its atoms for up to about eight steps at Γ, and r²SCAN at one other k-point lined up the sheet and the film's middle by the potentials at their atoms. The insulator's edges are medians over 6 cells of the glass alone, which PET-MAD quenched and r²SCAN relaxed. They are from PBE0 with 1/ε∞ of exact exchange, in one snapshot of PET-MAD's zero-point and 300 K vibrations. The sheet is cut from the 2H crystal, as r²SCAN+rVV10 relaxes that. Its edges are the free sheet's in HSE06, each moved as spin–orbit coupling moves r²SCAN's. The code is our DFT code, but for the crystal, the spin–orbit shifts and the glass's ε∞, which are VASP's.", "check_against_measurements": {"summary": "This method failed its check, against 20 barriers for holes by photoemission on MoS₂ and WS₂ of one or more layers. A change of insulator was 1.31 eV off (root mean square), where 0.5 was allowed and predicting no change gives 1.28. The values were 1.0 eV off, and the worst, one each of TiO₂ and ZnO, 2.5 eV. Three changes of channel on silica were 0.95 eV off, against 0.57. Six conduction edges by internal photoemission were from 0.4 eV too low to 1.4 eV too high. These figures are from before hydrogen was tethered to the anions in the melt. The channel's gap, which the barrier for electrons subtracts, is unchecked, as are the density, the permittivity and the bonds.", "properties": {}}, "caveats": ["The barriers rest on the dipoles of the film's faces, which the potential and the assumed amount of hydrogen set, and the standard errors leave that out. The potential feels no long-range field, and nothing keeps a film unpolarised. So a stack's barriers are for the film's middle, between faces whose own can differ by 2 eV. An insulator that is grown on a sheet may meet it quite differently, and its screening of the sheet's gap isn't included.", "A stack has a gap if r²SCAN gives it over 0.3 eV at its one k-point. The others are averaged in, and the mean is unsound if they are the majority.", "By our own rule, a cell is partly crystallised if its cations' strongest Bragg peak is over half a perfect crystal's. Glassy ones have 0.15 to 0.4 of it, and some lie between.", "The hybrid's gaps of these glasses can miss those of real films by about 2 eV either way. Silica's is 9.9 eV against a measured 8.9 (Afanas'ev and Stesmans, 2000).", "The quick quench leaves defects in some films, such as molecules of water, or silicon with under four anions."], "this_stack": {"electron_barrier_ev": 1.475, "hole_barrier_ev": 2.563, "r2scan_gap_at_one_k_point_ev": 2.118}, "mean_of_all_stacks": {"electron_barrier_ev": 1.985, "hole_barrier_ev": 2.051, "percent_with_a_gap": 100.0}, "partly_crystallised": false, "strongest_bragg_peak_of_the_cations": 0.187, "closest_pair_across_without_hydrogen": {"atoms": "S–Be", "angstrom": 2.85}, "hydrogens_on_no_anion": 0, "oxygens_with_two_or_more_hydrogens": 0, "quench_ps": 15.0, "structure_from_learned_potential": {"lattice_angstrom": [[11.0, 0.0, 0.0], [-5.5, 9.526, 0.0], [0.0, 0.0, 24.463]], "sites_fractional": [["Mo", 0.1575, 0.6571, 0.0668], ["S", 0.824, 0.3235, 0.0033], ["S", 0.8239, 0.3253, 0.1303], ["Mo", 0.3242, 0.9912, 0.067], ["S", 0.9908, 0.658, 0.0029], ["S", 0.9885, 0.6552, 0.1293], ["Mo", 0.1568, 0.1579, 0.0677], ["S", 0.8237, 0.8249, 0.0034], ["S", 0.8235, 0.8246, 0.1305], ["Mo", 0.324, 0.4925, 0.0681], ["S", 0.9909, 0.1578, 0.0039], ["S", 0.9894, 0.1579, 0.131], ["Mo", 0.4913, 0.8248, 0.067], ["S", 0.1579, 0.4905, 0.0037], ["S", 0.1563, 0.4913, 0.131], ["Mo", 0.4914, 0.325, 0.0676], ["S", 0.1571, 0.9911, 0.0039], ["S", 0.1569, 0.9906, 0.1306], ["Mo", 0.657, 0.6581, 0.067], ["S", 0.3249, 0.3272, 0.0055], ["S", 0.3242, 0.3251, 0.1316], ["Mo", 0.8235, 0.9913, 0.0671], ["S", 0.4901, 0.6576, 0.0037], ["S", 0.4918, 0.6595, 0.1309], ["Mo", 0.6575, 0.1577, 0.0671], ["S", 0.3247, 0.8249, 0.0032], ["S", 0.3245, 0.8249, 0.1301], ["Mo", 0.8229, 0.4901, 0.0661], ["S", 0.4907, 0.1585, 0.0037], ["S", 0.4909, 0.1578, 0.1308], ["Mo", 0.9897, 0.8239, 0.067], ["S", 0.6563, 0.4912, 0.0032], ["S", 0.6586, 0.4926, 0.1305], ["Mo", 0.9906, 0.3244, 0.0672], ["S", 0.6575, 0.9915, 0.0036], ["S", 0.6572, 0.9914, 0.1307], ["O", 0.0345, 0.9638, 0.463], ["O", 0.4453, 0.9166, 0.8243], ["O", 0.2925, 0.1628, 0.9019], ["Be", 0.5145, 0.5042, 0.4002], ["O", 0.6268, 0.6963, 0.6433], ["Be", 0.6699, 0.4126, 0.4364], ["Be", 0.0876, 0.0628, 0.5137], ["Be", 0.8652, 0.8728, 0.3232], ["Be", 0.9994, 0.1483, 0.8083], ["Be", 0.0126, 0.2615, 0.6905], ["O", 0.6747, 0.0611, 0.7646], ["O", 0.7195, 0.3047, 0.44], ["O", 0.9574, 0.0466, 0.5488], ["Be", 0.3117, 0.7561, 0.4263], ["O", 0.3981, 0.2123, 0.5807], ["O", 0.1934, 0.0436, 0.2797], ["O", 0.7748, 0.1047, 0.2832], ["O", 0.9104, 0.9606, 0.2684], ["O", 0.1982, 0.2314, 0.5059], ["Be", 0.0957, 0.0008, 0.4008], ["Be", 0.6273, 0.8065, 0.6057], ["Be", 0.2298, 0.3408, 0.5577], ["O", 0.0586, 0.9288, 0.7608], ["Ti", 0.9029, 0.571, 0.5823], ["Ti", 0.432, 0.0167, 0.6571], ["Be", 0.2039, 0.919, 0.2628], ["O", 0.7412, 0.9575, 0.5982], ["Be", 0.3106, 0.2169, 0.3808], ["O", 0.303, 0.3915, 0.7358], ["Be", 0.2489, 0.161, 0.8448], ["O", 0.2644, 0.0402, 0.3907], ["O", 0.5586, 0.7476, 0.5493], ["O", 0.9357, 0.2118, 0.6342], ["O", 0.0682, 0.3219, 0.432], ["O", 0.8366, 0.7444, 0.7221], ["O", 0.263, 0.7925, 0.6601], ["O", 0.1787, 0.8127, 0.7932], ["Be", 0.314, 0.8013, 0.7938], ["O", 0.4951, 0.6018, 0.3576], ["Be", 0.9422, 0.7289, 0.3725], ["O", 0.6378, 0.4708, 0.3841], ["O", 0.686, 0.0272, 0.865], ["Ti", 0.3768, 0.8036, 0.2993], ["O", 0.2673, 0.6769, 0.2506], ["O", 0.7396, 0.8999, 0.7101], ["O", 0.9204, 0.2337, 0.8206], ["Ti", 0.8939, 0.307, 0.4491], ["Be", 0.3152, 0.0745, 0.3239], ["Ti", 0.9662, 0.7202, 0.7681], ["O", 0.9406, 0.362, 0.3263], ["O", 0.4231, 0.7902, 0.47], ["O", 0.8995, 0.5984, 0.3357], ["O", 0.803, 0.1566, 0.3952], ["Be", 0.6907, 0.737, 0.7065], ["Ti", 0.0747, 0.3029, 0.3476], ["Be", 0.3729, 0.0412, 0.4314], ["Be", 0.7617, 0.0025, 0.4046], ["Be", 0.21, 0.5576, 0.6051], ["O", 0.8038, 0.3675, 0.6017], ["O", 0.0213, 0.6359, 0.7179], ["O", 0.8722, 0.2241, 0.5176], ["Be", 0.7323, 0.2978, 0.6554], ["O", 0.7839, 0.777, 0.5083], ["Be", 0.6348, 0.5611, 0.6299], ["Be", 0.1749, 0.2661, 0.442], ["Be", 0.542, 0.9332, 0.4534], ["O", 0.8659, 0.9919, 0.8042], ["O", 0.5962, 0.7781, 0.8219], ["O", 0.8164, 0.3769, 0.7077], ["O", 0.7357, 0.7024, 0.3087], ["O", 0.3934, 0.9677, 0.5832], ["Be", 0.2044, 0.9617, 0.7829], ["Be", 0.3523, 0.5857, 0.3585], ["O", 0.5377, 0.6196, 0.733], ["Be", 0.6432, 0.9632, 0.7171], ["O", 0.2941, 0.6893, 0.5662], ["O", 0.3723, 0.3409, 0.4278], ["O", 0.5096, 0.0308, 0.4195], ["Ti", 0.4115, 0.2943, 0.4994], ["O", 0.1409, 0.1727, 0.3859], ["Ti", 0.9293, 0.9587, 0.7238], ["O", 0.3532, 0.7025, 0.759], ["O", 0.0159, 0.7462, 0.6227], ["Be", 0.5582, 0.8849, 0.8445], ["O", 0.1647, 0.9939, 0.5629], ["O", 0.8372, 0.5336, 0.7993], ["Be", 0.3485, 0.067, 0.5506], ["Be", 0.9082, 0.0598, 0.6112], ["Be", 0.4025, 0.346, 0.6082], ["O", 0.8422, 0.7556, 0.8347], ["Be", 0.3075, 0.8099, 0.5979], ["O", 0.5407, 0.6015, 0.4552], ["Be", 0.4882, 0.6931, 0.7751], ["O", 0.3282, 0.5892, 0.6626], ["O", 0.7421, 0.9028, 0.3568], ["Be", 0.4175, 0.7321, 0.5263], ["O", 0.9624, 0.4956, 0.5233], ["O", 0.0776, 0.4124, 0.7134], ["O", 0.6509, 0.2262, 0.3381], ["O", 0.6019, 0.4247, 0.4922], ["Be", 0.0732, 0.0681, 0.2782], ["Be", 0.5706, 0.3068, 0.3252], ["Ti", 0.1922, 0.0961, 0.6292], ["Ti", 0.6021, 0.5996, 0.5167], ["O", 0.3285, 0.7145, 0.3672], ["Ti", 0.7126, 0.3787, 0.7673], ["O", 0.1134, 0.7849, 0.2327], ["Be", 0.0982, 0.6996, 0.6611], ["O", 0.2919, 0.0601, 0.6783], ["O", 0.2316, 0.2743, 0.6202], ["Be", 0.4724, 0.589, 0.669], ["Be", 0.6123, 0.7363, 0.3326], ["O", 0.6946, 0.9585, 0.4622], ["O", 0.5542, 0.8236, 0.291], ["O", 0.9034, 0.6887, 0.4335], ["Ti", 0.776, 0.9343, 0.5245], ["Be", 0.943, 0.4914, 0.3532], ["O", 0.3159, 0.1122, 0.798], ["Be", 0.6459, 0.1738, 0.398], ["Be", 0.4647, 0.2256, 0.79], ["O", 0.2297, 0.4506, 0.34], ["O", 0.155, 0.2128, 0.8215], ["O", 0.5047, 0.8976, 0.6836], ["Be", 0.7638, 0.8368, 0.8233], ["O", 0.5866, 0.175, 0.6648], ["O", 0.9811, 0.4955, 0.4159], ["Be", 0.7869, 0.227, 0.3213], ["O", 0.4153, 0.4411, 0.5517], ["Be", 0.5674, 0.065, 0.8051], ["Be", 0.0575, 0.8369, 0.5721], ["Ti", 0.024, 0.6383, 0.4657], ["Be", 0.3604, 0.7439, 0.6938], ["Be", 0.905, 0.0985, 0.268], ["O", 0.9841, 0.8803, 0.3596], ["Ti", 0.9521, 0.3381, 0.5754], ["Be", 0.7347, 0.546, 0.3303], ["Be", 0.6903, 0.9574, 0.3055], ["Be", 0.4644, 0.4421, 0.7269], ["O", 0.4945, 0.4485, 0.6573], ["O", 0.0591, 0.2053, 0.2826], ["Be", 0.2393, 0.4792, 0.7109], ["O", 0.1894, 0.7714, 0.4447], ["O", 0.5961, 0.2182, 0.8097], ["O", 0.3801, 0.112, 0.4884], ["Be", 0.7853, 0.0853, 0.8097], ["O", 0.1476, 0.4185, 0.5689], ["O", 0.7324, 0.5639, 0.587], ["O", 0.0514, 0.5402, 0.6299], ["O", 0.5386, 0.3703, 0.7574], ["O", 0.4125, 0.2358, 0.3331], ["Be", 0.1865, 0.2609, 0.762], ["O", 0.6534, 0.4349, 0.2828], ["O", 0.9983, 0.0061, 0.6506], ["Be", 0.9897, 0.4836, 0.6959], ["Be", 0.9269, 0.8055, 0.4774], ["O", 0.0357, 0.1666, 0.7329], ["O", 0.3437, 0.9478, 0.295], ["O", 0.9837, 0.7333, 0.5263], ["H", 0.7272, 0.6874, 0.2697], ["H", 0.016, 0.7563, 0.2303], ["H", 0.1856, 0.6877, 0.2397], ["H", 0.7104, 0.4227, 0.2562], ["H", 0.7042, 0.0744, 0.8995], ["H", 0.9564, 0.3169, 0.7985], ["H", 0.2531, 0.2046, 0.9249], ["H", 0.7867, 0.6616, 0.8483]]}, "structure_after_r2scan": {"lattice_angstrom": [[11.0, 0.0, 0.0], [-5.5, 9.526, 0.0], [0.0, 0.0, 24.463]], "sites_fractional": [["Mo", 0.1024, 0.6397, 0.08], ["S", 0.7696, 0.3052, 0.0162], ["S", 0.7684, 0.307, 0.1441], ["Mo", 0.2696, 0.9737, 0.0795], ["S", 0.936, 0.6398, 0.0158], ["S", 0.9334, 0.6375, 0.1431], ["Mo", 0.1025, 0.1393, 0.0806], ["S", 0.7693, 0.807, 0.0161], ["S", 0.7683, 0.8045, 0.1439], ["Mo", 0.269, 0.4733, 0.0805], ["S", 0.9359, 0.1398, 0.017], ["S", 0.9357, 0.1395, 0.1448], ["Mo", 0.4365, 0.8063, 0.0793], ["S", 0.1022, 0.4725, 0.0166], ["S", 0.103, 0.4741, 0.1445], ["Mo", 0.4358, 0.306, 0.0799], ["S", 0.1024, 0.9736, 0.016], ["S", 0.1024, 0.9718, 0.1436], ["Mo", 0.6022, 0.6392, 0.0794], ["S", 0.2681, 0.3063, 0.017], ["S", 0.2699, 0.3066, 0.1443], ["Mo", 0.7691, 0.9726, 0.0806], ["S", 0.435, 0.6386, 0.0158], ["S", 0.4368, 0.6403, 0.1437], ["Mo", 0.6024, 0.1395, 0.0802], ["S", 0.2691, 0.8063, 0.0157], ["S", 0.2711, 0.8077, 0.1424], ["Mo", 0.7683, 0.4724, 0.0792], ["S", 0.4367, 0.14, 0.016], ["S", 0.4358, 0.1398, 0.1441], ["Mo", 0.9357, 0.806, 0.0798], ["S", 0.6015, 0.4722, 0.0155], ["S", 0.6025, 0.4731, 0.1433], ["Mo", 0.9361, 0.3068, 0.0808], ["S", 0.6039, 0.9738, 0.0161], ["S", 0.6016, 0.9723, 0.1441], ["O", 0.0492, 0.9703, 0.4584], ["O", 0.4525, 0.9191, 0.8188], ["O", 0.3531, 0.2233, 0.8954], ["Be", 0.5362, 0.5136, 0.3942], ["O", 0.638, 0.7032, 0.6417], ["Be", 0.6802, 0.4184, 0.4316], ["Be", 0.1015, 0.0645, 0.511], ["Be", 0.881, 0.8772, 0.3184], ["Be", 0.0058, 0.1446, 0.8227], ["Be", 0.0256, 0.2675, 0.6861], ["O", 0.6931, 0.073, 0.7642], ["O", 0.7151, 0.2991, 0.4335], ["O", 0.9685, 0.0532, 0.5433], ["Be", 0.3304, 0.7657, 0.4225], ["O", 0.4067, 0.2153, 0.5795], ["O", 0.2026, 0.04, 0.2747], ["O", 0.792, 0.1102, 0.2771], ["O", 0.9245, 0.968, 0.2642], ["O", 0.2087, 0.236, 0.4998], ["Be", 0.1116, 0.0033, 0.3962], ["Be", 0.6407, 0.8106, 0.6024], ["Be", 0.2414, 0.3473, 0.5525], ["O", 0.067, 0.9349, 0.7585], ["Ti", 0.9149, 0.5784, 0.5805], ["Ti", 0.4435, 0.0198, 0.6563], ["Be", 0.2057, 0.9084, 0.2619], ["O", 0.7552, 0.9608, 0.5946], ["Be", 0.3287, 0.2215, 0.3757], ["O", 0.311, 0.395, 0.7365], ["Be", 0.2723, 0.1816, 0.8439], ["O", 0.2796, 0.0451, 0.3857], ["O", 0.5718, 0.7516, 0.546], ["O", 0.9478, 0.2166, 0.6297], ["O", 0.0508, 0.2965, 0.4266], ["O", 0.8476, 0.747, 0.7177], ["O", 0.2755, 0.7964, 0.6585], ["O", 0.1863, 0.8178, 0.7905], ["Be", 0.3193, 0.8023, 0.7902], ["O", 0.5121, 0.6043, 0.35], ["Be", 0.9555, 0.7316, 0.3691], ["O", 0.664, 0.4907, 0.3807], ["O", 0.6821, 0.0321, 0.8634], ["Ti", 0.3977, 0.8102, 0.2949], ["O", 0.2775, 0.6731, 0.2521], ["O", 0.7542, 0.9077, 0.7102], ["O", 0.9302, 0.2325, 0.8306], ["Ti", 0.8863, 0.3011, 0.4438], ["Be", 0.3269, 0.0759, 0.3178], ["Ti", 0.9734, 0.7251, 0.7644], ["O", 0.9512, 0.3617, 0.3248], ["O", 0.4351, 0.7982, 0.4689], ["O", 0.9168, 0.602, 0.3314], ["O", 0.7952, 0.1507, 0.3875], ["Be", 0.7029, 0.7438, 0.7047], ["Ti", 0.0882, 0.3055, 0.3445], ["Be", 0.384, 0.0453, 0.4281], ["Be", 0.7678, 0.0014, 0.3985], ["Be", 0.2205, 0.5612, 0.6025], ["O", 0.8152, 0.3743, 0.5993], ["O", 0.0307, 0.64, 0.7148], ["O", 0.8745, 0.2315, 0.5137], ["Be", 0.7439, 0.3031, 0.6529], ["O", 0.7954, 0.7805, 0.5023], ["Be", 0.6468, 0.5682, 0.6278], ["Be", 0.1496, 0.2403, 0.4401], ["Be", 0.5543, 0.9383, 0.4502], ["O", 0.8751, 0.9972, 0.8092], ["O", 0.6029, 0.781, 0.82], ["O", 0.8273, 0.3824, 0.7049], ["O", 0.7548, 0.7071, 0.3013], ["O", 0.4033, 0.9723, 0.5817], ["Be", 0.2132, 0.9683, 0.7816], ["Be", 0.3727, 0.595, 0.3561], ["O", 0.5482, 0.6238, 0.7311], ["Be", 0.658, 0.9722, 0.7171], ["O", 0.307, 0.6947, 0.5645], ["O", 0.409, 0.3411, 0.4216], ["O", 0.5147, 0.0282, 0.4145], ["Ti", 0.4257, 0.3006, 0.4929], ["O", 0.1593, 0.1795, 0.3824], ["Ti", 0.9465, 0.97, 0.7185], ["O", 0.3561, 0.6979, 0.757], ["O", 0.0323, 0.754, 0.6195], ["Be", 0.5607, 0.8848, 0.8421], ["O", 0.1758, 0.0013, 0.5589], ["O", 0.848, 0.535, 0.7963], ["Be", 0.3636, 0.0738, 0.5481], ["Be", 0.9215, 0.0647, 0.6064], ["Be", 0.4142, 0.3535, 0.6041], ["O", 0.8475, 0.7544, 0.8299], ["Be", 0.3174, 0.8146, 0.596], ["O", 0.544, 0.603, 0.4505], ["Be", 0.4944, 0.6929, 0.7736], ["O", 0.3394, 0.5929, 0.6606], ["O", 0.7565, 0.9046, 0.3509], ["Be", 0.4299, 0.7375, 0.5247], ["O", 0.9746, 0.5054, 0.5224], ["O", 0.0887, 0.417, 0.7104], ["O", 0.6563, 0.2216, 0.3298], ["O", 0.621, 0.4348, 0.4895], ["Be", 0.0872, 0.0722, 0.2729], ["Be", 0.578, 0.2984, 0.3129], ["Ti", 0.2111, 0.1064, 0.6254], ["Ti", 0.6132, 0.6033, 0.5113], ["O", 0.3594, 0.7295, 0.3643], ["Ti", 0.7226, 0.381, 0.7647], ["O", 0.1046, 0.764, 0.2401], ["Be", 0.1104, 0.7042, 0.6588], ["O", 0.3034, 0.063, 0.6761], ["O", 0.2426, 0.282, 0.6161], ["Be", 0.4834, 0.5934, 0.6667], ["Be", 0.6275, 0.7376, 0.3235], ["O", 0.7072, 0.9626, 0.4575], ["O", 0.5737, 0.8275, 0.2829], ["O", 0.9178, 0.6934, 0.4299], ["Ti", 0.7867, 0.9359, 0.5204], ["Be", 0.9541, 0.4915, 0.3513], ["O", 0.3251, 0.1185, 0.7972], ["Be", 0.6471, 0.1685, 0.39], ["Be", 0.4762, 0.2319, 0.7903], ["O", 0.2404, 0.4593, 0.3466], ["O", 0.1625, 0.2149, 0.8216], ["O", 0.5165, 0.9024, 0.6851], ["Be", 0.7708, 0.8391, 0.822], ["O", 0.5995, 0.1781, 0.6621], ["O", 0.9823, 0.4906, 0.4149], ["Be", 0.797, 0.223, 0.3186], ["O", 0.4257, 0.4433, 0.5465], ["Be", 0.5822, 0.0713, 0.806], ["Be", 0.0701, 0.8448, 0.5692], ["Ti", 0.0351, 0.6418, 0.4633], ["Be", 0.3715, 0.7469, 0.692], ["Be", 0.9241, 0.1094, 0.2605], ["O", 0.9992, 0.8831, 0.3553], ["Ti", 0.9614, 0.3433, 0.5719], ["Be", 0.7497, 0.5497, 0.3252], ["Be", 0.7125, 0.9603, 0.2973], ["Be", 0.4722, 0.4447, 0.726], ["O", 0.5044, 0.4538, 0.654], ["O", 0.0786, 0.2129, 0.2783], ["Be", 0.2513, 0.4875, 0.7111], ["O", 0.1987, 0.7677, 0.4377], ["O", 0.6065, 0.2233, 0.809], ["O", 0.3936, 0.1166, 0.4856], ["Be", 0.7961, 0.0897, 0.8111], ["O", 0.1578, 0.4239, 0.5641], ["O", 0.7453, 0.5742, 0.5845], ["O", 0.0635, 0.5452, 0.6273], ["O", 0.5481, 0.3728, 0.7551], ["O", 0.4232, 0.2386, 0.3247], ["Be", 0.1879, 0.2629, 0.7613], ["O", 0.6705, 0.4369, 0.2773], ["O", 0.011, 0.0088, 0.6453], ["Be", 0.0001, 0.4877, 0.6937], ["Be", 0.9417, 0.8109, 0.4735], ["O", 0.0479, 0.1703, 0.7269], ["O", 0.3542, 0.9474, 0.2904], ["O", 0.9995, 0.7434, 0.5227], ["H", 0.7567, 0.6996, 0.2619], ["H", 0.018, 0.71, 0.2598], ["H", 0.194, 0.6856, 0.2446], ["H", 0.7325, 0.4278, 0.2521], ["H", 0.6984, 0.0779, 0.8982], ["H", 0.9726, 0.328, 0.8186], ["H", 0.3298, 0.2738, 0.9213], ["H", 0.7936, 0.66, 0.8436]]}, "definitions": "The barrier for holes is the channel's valence edge less the insulator's, and that for electrons is the insulator's conduction edge less the channel's. By our own rule, the glass's valence edge passes over one filled level for every 20 anions, which in oxides usually puts it 0.2 to 0.7 eV under the highest, and with nitrogen can put it further. Its conduction edge passes over up to as many empty levels that are spread over fewer than ten atoms.", "run_times": ["r²SCAN and HSE06 on the channel in our DFT code, 2 runs (3 to 12 atoms): 8 to 30 s each on 16 vCPUs (AMD EPYC, Intel Xeon).", "melt, quench and vibrations of the glass with PET-MAD, 6 runs (132 atoms): 2,782 to 10,249 s each on 4 vCPUs (AMD EPYC).", "r²SCAN relaxation of the glass in our DFT code, 6 runs (132 atoms): 163 to 365 s each on 16 vCPUs (AMD EPYC, Intel Xeon).", "levels of the glass in our DFT code, once with HSE06 and twice with dielectric-dependent PBE0, 6 runs (132 atoms): 193 to 381 s each on 16 vCPUs (AMD EPYC).", "melt and quench of the film with PET-MAD, 16 runs (166 atoms): 1,348 to 3,224 s each on 4 vCPUs (AMD EPYC, Intel Xeon).", "relaxation of the sheet on the film with PET-MAD and D3, 16 runs (202 atoms): 436 to 1,002 s each on 4 vCPUs (AMD EPYC, Intel Xeon).", "r²SCAN+rVV10 relaxation of the stack in our DFT code, 16 runs (202 atoms): 57 to 118 s each on 16 vCPUs (AMD EPYC, Intel Xeon)."]}